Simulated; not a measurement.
{"series": "Ta(CH3)* → Ta* + CH3*, on the clean faces of conductors", "what_changes": "the face", "about": "These values are gathered from the members' own records, and the series may have further members that aren't given here. A pair of members is compared in the methods that have both. The methods disagree on it if two put it in opposite orders, each by more than any stated margin, and it's otherwise too close to tell if one is within that margin. Signs are counted likewise. A percentage is null where the mean size is within the margin. Agreement between methods doesn't show that they're right.", "quantities": [{"quantity": "the reaction's energy, in eV", "methods_and_checks": ["Plane-wave PAW DFT. rev-vdW-DF2 made the structures and vibrations, from starts that learned potentials proposed, and r²SCAN+rVV10, optB88-vdW and RPBE are single points on those structures. optB88-vdW is close kin to rev-vdW-DF2, so their agreement shows little, and RPBE has no dispersion, so it binds large fragments too weakly. A star marks what is adsorbed. Each fragment is alone in its cell on a clean face, where a film that grows is crowded and rough. Energies are electronic, with no zero-point energy unless they say so. Against 9 binding energies of H, O and small molecules on Ru, Rh and Ir, derived from measurements, the mean absolute error was 0.33 eV (29% of the mean size) in rev-vdW-DF2, 0.49 (43%) in r²SCAN+rVV10, 0.33 (29%) in optB88-vdW and 0.29 (25%) in RPBE. In rev-vdW-DF2, all of them were too strong. RPBE's error is mostly that of NH₃ and two alkanes, which it binds too weakly or not at all. In rev-vdW-DF2, 7 differences between them of over 0.2 eV (0.61 on average) were 25% off, and 100% had the right sign. So rev-vdW-DF2 missed our pass mark (0.2 eV and 25%, with differences under 50% off and 85% right in sign). Trends between faces are barely tested. No measured case had a halogen, a precursor or a large ligand, or was on Mo or a compound. In all 26 whole reactions that were checked against tabulated enthalpies (of metal halides, carbonyls and RuO₄), all four methods put the way from the gaseous precursor to the film too far uphill, by a mean 1.6 to 1.9 eV a molecule (47% to 57% of the mean size). Their spread doesn't show this error, and how it's shared among the steps is unknown."], "members": [{"member": "Al₃Ta(110)", "rev-vdW-DF2": 0.47, "r²SCAN+rVV10": 0.66, "optB88-vdW": 0.43, "RPBE": 0.42}, {"member": "TaSi₂(10-12)", "rev-vdW-DF2": 0.44, "r²SCAN+rVV10": 0.44, "optB88-vdW": 0.48, "RPBE": 0.67}, {"member": "ε-TaN(10-11)", "rev-vdW-DF2": 0.44, "r²SCAN+rVV10": 0.55, "optB88-vdW": 0.41, "RPBE": 0.63}], "agreement": {"margin": 0.05, "all methods but RPBE": {"on_each_member's_sign": {"agree": 3, "disagree": 0}, "on_each_pair's_order": {"agree": 0, "disagree": 1, "too_close_to_tell": 2}}, "all methods": {"on_each_member's_sign": {"agree": 3, "disagree": 0}, "on_each_pair's_order": {"agree": 0, "disagree": 3}}, "r²SCAN+rVV10 against rev-vdW-DF2": {"on_each_member's_sign": {"agree": 3, "disagree": 0}, "on_each_pair's_order": {"agree": 0, "disagree": 0, "too_close_to_tell": 3}, "mean_difference": 0.1, "mean_absolute_difference_as_percent_of_the_mean_size": 22.2, "mean_absolute_difference_in_changes_between_members_as_percent_of_their_mean_size": null}, "optB88-vdW against rev-vdW-DF2": {"on_each_member's_sign": {"agree": 3, "disagree": 0}, "on_each_pair's_order": {"agree": 0, "disagree": 0, "too_close_to_tell": 3}, "mean_difference": -0.01, "mean_absolute_difference_as_percent_of_the_mean_size": 8.1, "mean_absolute_difference_in_changes_between_members_as_percent_of_their_mean_size": null}, "RPBE against rev-vdW-DF2": {"on_each_member's_sign": {"agree": 3, "disagree": 0}, "on_each_pair's_order": {"agree": 0, "disagree": 0, "too_close_to_tell": 3}, "mean_difference": 0.123, "mean_absolute_difference_as_percent_of_the_mean_size": 34.8, "mean_absolute_difference_in_changes_between_members_as_percent_of_their_mean_size": null}}}, {"quantity": "the barrier, as the rise from the reactants to the highest of them, the top and the products, in eV", "methods_and_checks": ["Plane-wave PAW DFT. rev-vdW-DF2 made the structures and vibrations, from starts that learned potentials proposed, and r²SCAN+rVV10, optB88-vdW and RPBE are single points on those structures. optB88-vdW is close kin to rev-vdW-DF2, so their agreement shows little, and RPBE has no dispersion, so it binds large fragments too weakly. A star marks what is adsorbed. Each fragment is alone in its cell on a clean face, where a film that grows is crowded and rough. Energies are electronic, with no zero-point energy unless they say so. Against 15 barriers of small molecules on Ru, Rh, Ir and NiAl, derived from measurements (three are those of functionals that match molecular beams, one of them RPBE), the mean absolute error was 0.41 eV (46% of the mean size) in rev-vdW-DF2, 0.50 (55%) in r²SCAN+rVV10, 0.35 (39%) in optB88-vdW and 0.16 (18%) in RPBE. On average rev-vdW-DF2 put the 7 from the gas 0.56 eV (77%) too low, the 5 splittings on the surface 0.29 eV (31%) too low and the 3 recombinations 0.28 eV (22%) too high. In rev-vdW-DF2, 29 differences between them of over 0.2 eV (0.87 on average) were 58% off, and 86% had the right sign. So rev-vdW-DF2 missed our pass mark (0.2 eV and 25%, with differences under 50% off and 85% right in sign). RPBE met it. Trends between faces are barely tested. No measured case had a halogen, a precursor or a large ligand, or was on Mo or a silicide. In all 26 whole reactions that were checked against tabulated enthalpies (of metal halides, carbonyls and RuO₄), all four methods put the way from the gaseous precursor to the film too far uphill, by a mean 1.6 to 1.9 eV a molecule (47% to 57% of the mean size). Their spread doesn't show this error, and how it's shared among the steps is unknown."], "members": [{"member": "Al₃Ta(110)", "rev-vdW-DF2": 0.91, "r²SCAN+rVV10": 1.03, "optB88-vdW": 0.91, "RPBE": 0.96}, {"member": "TaSi₂(10-12)", "note": "On the lowest proposed path DFT found no saddle, and its products relaxed straight back to the reactants. The path may rise further, so the barrier is a lower bound for it. ", "rev-vdW-DF2": 0.44, "r²SCAN+rVV10": 0.52, "optB88-vdW": 0.48, "RPBE": 0.67}, {"member": "ε-TaN(10-11)", "rev-vdW-DF2": 0.98, "r²SCAN+rVV10": 1.11, "optB88-vdW": 0.99, "RPBE": 1.19}], "agreement": {"margin": 0.05, "all methods but RPBE": {"on_each_member's_sign": {"agree": 3, "disagree": 0}, "on_each_pair's_order": {"agree": 3, "disagree": 0}}, "all methods": {"on_each_member's_sign": {"agree": 3, "disagree": 0}, "on_each_pair's_order": {"agree": 3, "disagree": 0}}, "r²SCAN+rVV10 against rev-vdW-DF2": {"on_each_member's_sign": {"agree": 3, "disagree": 0}, "on_each_pair's_order": {"agree": 3, "disagree": 0}, "mean_difference": 0.11, "mean_absolute_difference_as_percent_of_the_mean_size": 14.2, "mean_absolute_difference_in_changes_between_members_as_percent_of_their_mean_size": 9.3}, "optB88-vdW against rev-vdW-DF2": {"on_each_member's_sign": {"agree": 3, "disagree": 0}, "on_each_pair's_order": {"agree": 3, "disagree": 0}, "mean_difference": 0.0167, "mean_absolute_difference_as_percent_of_the_mean_size": 2.1, "mean_absolute_difference_in_changes_between_members_as_percent_of_their_mean_size": 7.4}, "RPBE against rev-vdW-DF2": {"on_each_member's_sign": {"agree": 3, "disagree": 0}, "on_each_pair's_order": {"agree": 3, "disagree": 0}, "mean_difference": 0.163, "mean_absolute_difference_as_percent_of_the_mean_size": 21.0, "mean_absolute_difference_in_changes_between_members_as_percent_of_their_mean_size": 33.3}}}]}